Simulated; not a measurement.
{"series": "Guests making the same hops into vacancies of amorphous Cu₅₀Zr₅₀, in which only the guest changes", "guest": "W", "host": "amorphous Cu₅₀Zr₅₀", "what": "One W atom on a site of Cu or Zr, hopping into a vacancy of that site's element beside it. A real glass needn't diffuse by vacancies, which can close up, above all when it's warm.", "method": "Plane-wave PAW DFT in our DFT code, in neutral cells at the host's own lattice, with a Gaussian smearing of 0.1 eV and no vibrational terms. r²SCAN relaxed the atoms to about 0.025 eV/Å, and ran climbing-image elastic bands to 0.06, at the one k-point (¼, ¼, ¼) and without the program's default test that a top has only one unstable direction. Its energies are single points with a search for lower electronic states, on a shifted 2×2×2 mesh, with a smooth cutoff centred on 510 eV, and are extrapolated to no smearing. PBEsol and RPBE have the same structures, scaled to the host's volume in that functional, with no relaxation or search of their own, so a very low barrier can come out negative. They start from r²SCAN's state, or for a foreign guest from V to Ni afresh, with a moment on it.", "search": "The learned potential PET-MAD-S 1.6 tried 96 random vacancies, each with up to three of its nearest like atoms. 54 stayed open at both ends of a hop with a barrier, and each took its easiest such hop. r²SCAN ran 12 of them for the host's own atom, and these are among those that it confirmed. So they aren't a fair sample of all its sites, and probably favour that atom over a guest. A guest starts from that atom's band. The potential also relaxed three bowed paths for it, and r²SCAN ran the lowest that went another way, if that was about as low. Other neighbours' hops, and the vacancy's way back round the guest, weren't tried.", "definitions": "The substitution energy is that of exchanging a host atom for the guest, with both elements as reservoirs. It and the binding count from any lower state to which the host relaxed once its atom was put back (host_settled_by_eV). A vacancy's formation energy is against its own element too. The binding is positive where the guest makes the vacancy cheaper to form. The barrier is the path's top over its start. The activation over the host's own atom is the guest's barrier, less that atom's on the same hop and less the binding. An element's reference is its crystal, relaxed in each functional: body-centred cubic W; face-centred cubic Cu; hexagonal close-packed Zr. A rate is (kT/h) exp(−barrier/kT), with that prefactor assumed, for a guest that is already at the start. It ignores the hop back, and so is no rate of diffusion. Neighbours lie within 0.45 Å of the sum of the two covalent radii. Charges and volumes are Bader's, and are null where the program warned of unstable basins at or beside the guest, and for Be, whose charges proved erratic. Moments are Hirshfeld's, and in a host that is otherwise no magnet a small one on the cell alone may be an artefact. atoms_near lists those within 3.6 Å of the guest, by their x, y and z from it in Å. band is at the one k-point, and gives each image's distance of the guest from its start in Å, and its energy in eV. Of the other bands, an unfinished one was usually stopped as too high, so its top is no saddle, and one to no well ends under 0.05 eV below its top. band's_warnings are the program's own codes. estimated_change_at_a_relaxed_volume_eV comes from the pressures and the bulk modulus, and isn't included in any value.", "lab_check": "This missed its check. In 14 cases in glasses of metals alone, changes between guests in the main method's mean activation over the host's own atom were set against those in measured activation energies of diffusion (Hahn et al., 1987; Dörner and Mehrer, 1991; Sharma et al., 1994; Faupel et al., 2003). They were off by a mean of 0.28 eV, or 99% of their measured size, and 3 of the 6 over 0.3 eV had the right sign. No barrier, binding, substitution energy or vacancy's energy was checked by itself.", "known_errors": "Sites differ, and one guest's barriers in one host scatter by a median 60% of their mean. A missed path leaves a barrier too high. Twice as many bowed paths from another seed moved 48 barriers by a mean of 0.000 eV (0.0% of their mean size). Going from the one k-point to the mesh moved 1309 barriers of voids and vacancies by a mean of 0.05 eV (5% of their mean size), and a 3×3×3 mesh then moved 16 voids' barriers by a mean of 0.02 eV (1% of their mean size). VASP's r²SCAN, on the same structures, differed from 23 barriers by a mean of 0.005 eV (0.5% of their mean size). The test of a top's order left 13 voids' barriers unchanged, 12 of them in metallic glasses. Three more, in trial cells of nitrides, gave no comparison, as the repeat found a lower start. No larger cell was tried.", "the_host": {"cells": "3 periodic cells with no surface, chosen from four or five for a low energy and no strong Bragg peak, though so small a cell can be partly ordered or demixed. Learned potentials quenched them from the melt (NEP89, under 1 GPa, at about 1 and 6 K/ps). The learned PET-MAD-S 1.6 annealed each briefly and kept whichever of 530 or more local disturbances, swaps of unlike atoms among them, lowered it, and r²SCAN relaxed it to about zero stress. Such a glass can still settle further, and a deposited film can be more porous, less pure or crystalline.", "atoms_in_a_cell": {"Cu": 50, "Zr": 50}, "in_r²SCAN_without_spin": {"density_g_cm3": 7.39, "one_cell's_rough_bulk_modulus_GPa": 120, "states_at_the_Fermi_level_per_eV_and_atom": 0.82}}, "over_the_hops": {"on_Cu_sites": {"substitution_energy_eV": {"count": 3, "mean": {"r²SCAN": 1.26, "PBEsol": 1.19, "RPBE": 1.09}, "r²SCAN's_range": [0.72, 1.58], "r²SCAN's_standard_error": 0.27, "methods'_agreement_beyond_0.05_eV": {"on_each_member's_sign": {"agree": 3, "disagree": 0}, "on_each_pair's_order": {"agree": 3, "disagree": 0}}}, "binding_to_the_vacancy_eV": {"count": 1, "mean": {"r²SCAN": 0.17, "PBEsol": 0.22, "RPBE": 0.15}, "methods'_agreement_beyond_0.05_eV": {"on_each_member's_sign": {"agree": 1, "disagree": 0}}}, "barrier_eV": {"count": 1, "mean": {"r²SCAN": 0.28, "PBEsol": 0.37, "RPBE": 0.36}, "methods'_agreement_beyond_0.05_eV": {"on_each_member's_sign": {"agree": 1, "disagree": 0}}}, "activation_over_the_host's_own_atom_eV": {"count": 1, "mean": {"r²SCAN": -0.46, "PBEsol": -0.44, "RPBE": -0.3}, "methods'_agreement_beyond_0.05_eV": {"on_each_member's_sign": {"agree": 1, "disagree": 0}}}}, "on_Zr_sites": {"substitution_energy_eV": {"count": 1, "mean": {"r²SCAN": 1.36, "PBEsol": 1.29, "RPBE": 1.33}, "methods'_agreement_beyond_0.05_eV": {"on_each_member's_sign": {"agree": 1, "disagree": 0}}}, "binding_to_the_vacancy_eV": null, "barrier_eV": null, "activation_over_the_host's_own_atom_eV": null}}, "hops": [{"hop": 1, "cell": 1, "between_sites_of": "Cu", "doubts": ["Some of these results are doubtful; see the notes after them."], "barrier_eV": {"r²SCAN": 0.28, "PBEsol": 0.37, "RPBE": 0.36}, "end_over_start_eV": {"r²SCAN": 0.19, "PBEsol": 0.31, "RPBE": 0.32}, "substitution_energy_eV": {"r²SCAN": 1.49, "PBEsol": 1.4, "RPBE": 1.32}, "binding_to_the_vacancy_eV": {"r²SCAN": 0.17, "PBEsol": 0.22, "RPBE": 0.15}, "activation_over_the_host's_own_atom_eV": {"r²SCAN": -0.46, "PBEsol": -0.44, "RPBE": -0.3}, "barrier_of_the_host's_own_atom_eV": {"r²SCAN": 0.57, "PBEsol": 0.59, "RPBE": 0.5}, "vacancy's_formation_energy_with_no_guest_eV": {"r²SCAN": 0.63, "PBEsol": 0.57, "RPBE": 0.49}, "log10_of_the_hop's_rate_per_s": {"100 °C": {"r²SCAN": 9.1, "PBEsol": 7.9, "RPBE": 8.1, "spread": 1.2}, "400 °C": {"r²SCAN": 11.0, "PBEsol": 10.4, "RPBE": 10.5, "spread": 0.6}}, "in_r²SCAN": {"with_no_vacancy": {"distance_from_the_site_Å": 0.2, "neighbours": {"Cu": {"count": 4, "shortest_Å": 2.49, "mean_Å": 2.72}, "Zr": {"count": 6, "shortest_Å": 2.7, "mean_Å": 2.78}}, "charge_e": null, "moment_μB": 0.0}, "at_the_start": {"neighbours": {"Cu": {"count": 5, "shortest_Å": 2.65, "mean_Å": 2.87}, "Zr": {"count": 6, "shortest_Å": 2.72, "mean_Å": 2.78}}, "charge_e": null, "moment_μB": 0.0, "atoms_near": "Cu -2.08 0.80 1.43; Zr -2.02 0.96 -1.56; Zr 0.37 -1.15 2.45; Cu -0.42 -1.99 -1.84; Zr -1.97 -1.87 0.39; Zr 1.80 1.91 -0.87; Zr 2.25 -1.64 -0.23; Cu 0.30 0.57 -2.76; Zr 0.22 2.03 2.11; Cu 2.49 0.63 1.52; Cu -1.03 2.95 -0.05"}, "at_the_top": {"neighbours": {"Cu": {"count": 4, "shortest_Å": 2.7, "mean_Å": 2.99}, "Zr": {"count": 8, "shortest_Å": 2.63, "mean_Å": 3.08}}, "charge_e": -1.13, "volume_Å³": 24.9, "moment_μB": 0.0, "cell's_moment_μB": 1.0}, "moving_most_across_the_top": "the guest", "at_the_end": {"neighbours": {"Cu": {"count": 5, "shortest_Å": 2.54, "mean_Å": 2.89}, "Zr": {"count": 7, "shortest_Å": 2.64, "mean_Å": 3.0}}, "charge_e": -1.09, "volume_Å³": 24.7, "moment_μB": 0.0}, "jump_Å": 1.42, "neighbours_left_behind": 4, "other_atoms_that_moved_over_1_Å": ["Cu 1.1"], "band": [[0.0, 0.0], [0.1, 0.02], [0.4, 0.15], [0.5, 0.2], [0.8, 0.29], [1.3, 0.21], [1.4, 0.2]], "moved_with_spin": false, "rise_in_the_cell's_pressure_from_start_to_top_GPa": 0.05, "estimated_change_at_a_relaxed_volume_eV": {"barrier": 0.0}}, "notes_on_the_results": {"doubts": ["At the end, the guest lies over 1 Å from its place in the hop of the host's own atom."]}}, {"hop": 2, "cell": 1, "between_sites_of": "Zr", "no_barrier": "Beside this guest, a host atom (Cu) moved into the vacancy, so the guest doesn't make this hop.", "no_binding": "The vacancy didn't stay open beside this guest.", "substitution_energy_eV": {"r²SCAN": 1.36, "PBEsol": 1.29, "RPBE": 1.33}, "barrier_of_the_host's_own_atom_eV": {"r²SCAN": 0.26, "PBEsol": 0.25, "RPBE": 0.29}, "vacancy's_formation_energy_with_no_guest_eV": {"r²SCAN": 2.32, "PBEsol": 2.31, "RPBE": 2.01}, "in_r²SCAN": {"with_no_vacancy": {"distance_from_the_site_Å": 0.2, "neighbours": {"Cu": {"count": 7, "shortest_Å": 2.73, "mean_Å": 2.88}, "Zr": {"count": 7, "shortest_Å": 2.8, "mean_Å": 3.07}}, "charge_e": -0.76, "volume_Å³": 23.0, "moment_μB": 0.0}, "at_the_start": {"neighbours": {"Cu": {"count": 6, "shortest_Å": 2.64, "mean_Å": 2.8}, "Zr": {"count": 7, "shortest_Å": 2.8, "mean_Å": 3.06}}, "charge_e": null, "moment_μB": 0.0, "cell's_moment_μB": 0.8}}}, {"hop": 3, "cell": 2, "between_sites_of": "Cu", "no_barrier": "Beside this guest, a host atom (Zr) moved into the vacancy, so the guest doesn't make this hop.", "no_binding": "The vacancy didn't stay open beside this guest.", "substitution_energy_eV": {"r²SCAN": 0.72, "PBEsol": 0.68, "RPBE": 0.57}, "barrier_of_the_host's_own_atom_eV": {"PBEsol": 1.83}, "vacancy's_formation_energy_with_no_guest_eV": {"PBEsol": 1.41, "RPBE": 1.33}, "in_r²SCAN": {"with_no_vacancy": {"distance_from_the_site_Å": 0.2, "neighbours": {"Cu": {"count": 2, "shortest_Å": 2.82, "mean_Å": 2.95}, "Zr": {"count": 9, "shortest_Å": 2.72, "mean_Å": 2.88}}, "charge_e": null, "moment_μB": 0.0, "cell's_moment_μB": 1.2}, "at_the_start": {"neighbours": {"Cu": {"count": 1, "shortest_Å": 2.8, "mean_Å": 2.8}, "Zr": {"count": 9, "shortest_Å": 2.69, "mean_Å": 2.85}}, "charge_e": null, "moment_μB": 0.0, "cell's_moment_μB": 1.6}}}, {"hop": 4, "cell": 3, "between_sites_of": "Cu", "no_barrier": "From both sites the guest relaxed to within 1 Å of one place, so it makes no hop between them.", "no_binding": "The guest's places with and without the vacancy are 1.4 Å apart, so the difference between two sites might count as binding.", "doubts": ["At the start, the guest lies over 1 Å from its place in the hop of the host's own atom."], "substitution_energy_eV": {"r²SCAN": 1.58, "PBEsol": 1.5, "RPBE": 1.39}, "barrier_of_the_host's_own_atom_eV": {"r²SCAN": 0.12, "PBEsol": 0.07, "RPBE": 0.08}, "in_r²SCAN": {"with_no_vacancy": {"distance_from_the_site_Å": 0.2, "neighbours": {"Cu": {"count": 3, "shortest_Å": 2.52, "mean_Å": 2.6}, "Zr": {"count": 7, "shortest_Å": 2.57, "mean_Å": 2.85}}, "charge_e": -1.39, "volume_Å³": 23.3, "moment_μB": 0.0, "cell's_moment_μB": 0.0}, "at_the_start": {"neighbours": {"Cu": {"count": 4, "shortest_Å": 2.92, "mean_Å": 3.07}, "Zr": {"count": 8, "shortest_Å": 2.75, "mean_Å": 3.0}}, "charge_e": null, "moment_μB": 0.0, "cell's_moment_μB": 0.3, "atoms_near": "Zr -1.39 -2.36 0.26; Zr -2.65 0.53 -0.62; Zr 2.63 0.25 -0.85; Zr -0.06 2.29 -1.65; Zr 1.62 -1.97 1.22; Cu 1.22 2.55 0.72; Cu -1.30 2.65 0.74; Cu -0.59 -1.43 2.68; Zr 0.93 -2.17 -2.11; Cu 2.61 0.79 1.71; Zr -2.16 0.80 2.38; Cu -1.70 -1.93 -2.43"}}}], "run_times": ["r²SCAN relaxations and elastic bands in our DFT code, for a hop into a vacancy, 6 runs (99 atoms): 16 to 67 s each on one H100.", "searches for lower electronic states, and single points in r²SCAN, PBEsol and RPBE, in our DFT code, 6 runs (99 to 100 atoms): 63 to 304 s each on one H200.", "a search for paths on the learned potential PET-MAD-S 1.6, 4 runs (99 atoms): 32 to 626 s each on 4 vCPUs (AMD EPYC, Intel Xeon).", "searches for lower electronic states, and single points in r²SCAN, PBEsol and RPBE, in our DFT code, 9 runs (99 to 100 atoms): 48 to 202 s each on one H100.", "r²SCAN relaxations in our DFT code, of a guest on the host's site, 4 runs (100 atoms): 193 to 344 s each on 8 vCPUs (Intel Xeon).", "r²SCAN relaxations and elastic bands in our DFT code, for a hop into a vacancy, 2 runs (99 atoms): 30 to 34 s each on one H200.", "r²SCAN relaxation of an element's crystal in our DFT code, 3 runs (1 to 2 atoms): 9 to 12 s each on 8 vCPUs (AMD EPYC).", "PBEsol relaxation of an element's crystal in our DFT code, 3 runs (1 to 2 atoms): 7 to 8 s each on 8 vCPUs (AMD EPYC).", "RPBE relaxation of an element's crystal in our DFT code, 3 runs (1 to 2 atoms): 8 to 9 s each on 8 vCPUs (AMD EPYC)."]}